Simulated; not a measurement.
{"formula": "HfTiPdAg", "space_group": "P4mm", "property": "Bader charges", "method": {"name": "r²SCAN, with Bader's analysis of the density", "program": "our DFT code", "known_error": "In our tests on over 100 crystals, our DFT code's and VASP's mean charges of an element differed by 0.01 e in the median, and by about 0.3 e at most, in perchlorates, where our DFT code's match a calculation with all the electrons."}, "notes": ["A Bader charge is not an oxidation state: in a salt it's usually smaller, and in an alloy it also counts how the atoms share the space.", "Our own script averages the atoms' charges, and gives any maximum of the density on a bond between two like atoms of a non-metal or metalloid to those atoms.", "Electrons between the atoms, as in an electride, count as an atom's unless the density has a maximum there.", "The values leave out spin–orbit coupling."], "caution": "The crystal's structure or ground state is in some doubt; see the notes after the results.", "values": {"mean_charges_e": {"Hf": 0.88, "Ti": 0.83, "Pd": -1.04, "Ag": -0.67}, "mean_basin_volumes_Å3": {"Hf": 17.1, "Ti": 13.5, "Pd": 19.8, "Ag": 19.5}}, "structure": {"cell": {"a": 3.321, "c": 6.337}, "sites": [["Hf", "1a", 0, 0, 0], ["Ti", "1b", 0.5, 0.5, 0.2852], ["Pd", "1b", 0.5, 0.5, 0.7699], ["Ag", "1a", 0, 0, 0.5167]], "relaxed_in": "r²SCAN", "starting_structure": "a calculated one from the Alexandria database"}, "ground_state": {"method": "r²SCAN", "program": "our DFT code", "energy_above_hull_meV_per_atom": 29, "magnetic_order": "antiferromagnetic", "kind_of_order_is_decided_in_this_method": false}, "notes_on_the_results": {"notes": ["The remaining notes are on the crystal's structure and ground state.", "The magnetic order is undecided, since the lowest states are too close to rank with confidence. Only some starts reach its moments, and DFT often gives such a metal moments that the real one lacks, so this one's may not be real."]}, "run_times": {"this_property": ["Our DFT code, r²SCAN single point with Bader charges (8 atoms, 1,568 k-points, spin-polarised): 2.0 min on 16 vCPUs (AMD EPYC)."]}}